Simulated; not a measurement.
{"formula": "EuLu2Te4", "space_group": "P2/m", "property": "relaxed structure and formation energy", "method": {"name": "r²SCAN+rVV10", "program": "dft"}, "notes": ["A learned potential took the relaxation's first steps, and DFT finished it. No distortion of lower symmetry was looked for, except any that an order of spins or orbitals brings, so the crystal may be unstable against one.", "The hull is built from a list of measured and predicted phases of these elements, in the same method. Most of those were relaxed by a learned potential and then loosely by DFT, which in a few left the potential's cell as it was.", "A label such as Lu1 counts that element's sites, in the structure's order.", "r²SCAN can make the volume of a compound of divalent Eu 5% too small."], "caution": "Some of these results are doubtful; see the notes after them.", "structure": {"cell": {"a": 7.397, "b": 4.335, "c": 7.8, "beta": 107.88}, "sites": [["Eu", "1a", 0, 0, 0], ["Lu", "1f", 0, 0.5, 0.5], ["Lu", "1g", 0.5, 0, 0.5], ["Te", "2m", 0.2462, 0, 0.7296], ["Te", "2n", 0.2645, 0.5, 0.2654]], "relaxed_in": "r²SCAN+rVV10", "before_relaxation": {"source": "a guess, made by putting other elements into another crystal's structure, and relaxing or resizing it with learned potentials", "space_group": "P2/m", "cell": {"a": 7.446, "b": 4.355, "c": 7.814, "beta": 107.69}, "sites": [["Eu", "1a", 0, 0, 0], ["Lu", "1f", 0, 0.5, 0.5], ["Lu", "1g", 0.5, 0, 0.5], ["Te", "2m", 0.2443, 0, 0.7277], ["Te", "2n", 0.2643, 0.5, 0.2669]]}}, "values": {"formation_energy_eV_per_atom": -1.657, "energy_above_hull_meV_per_atom": 18, "cohesive_energy_eV_per_atom": 4.74, "band_gap_eV": 0.0, "states_at_fermi_level_per_eV_per_atom": 0.12, "unenhanced_sommerfeld_coefficient_mJ_per_K2_per_mol_of_atoms": 0.29, "density_g_per_cm3": 7.06, "volume_Å3_per_atom": 34.0, "magnetic_order": "ferromagnetic", "kind_of_order_is_decided_in_this_method": false, "net_moment_μB_per_formula_unit": 7.0, "formation_energy_with_spin_orbit_eV_per_atom": -1.647, "band_gap_with_spin_orbit_eV": 0.0, "states_at_fermi_level_with_spin_orbit_per_eV_per_atom": null, "dimensions_of_bonding": 3, "is_polar": false, "nearest_neighbours_Å": {"Lu–Te": 2.97, "Eu–Te": 3.18}, "neighbours": {"Eu": "6 Te (2 at 3.18 and 4 at 3.21 Å) [EuTe₆ octahedron, angles 85 to 95°]", "Lu1": "6 Te (4 at 3.04 and 2 at 3.06 Å) [LuTe₆ octahedron]", "Lu2": "6 Te (2 at 2.97 and 4 at 3.02 Å) [LuTe₆ octahedron]", "Te1": "3 Lu (1 at 2.97 and 2 at 3.04 Å) and 1 Eu at 3.18 Å", "Te2": "3 Lu (2 at 3.02 and 1 at 3.06 Å) and 2 Eu at 3.21 Å"}, "lowest_mixture_of_other_formulas": [{"formula": "Lu2Te3", "space_group": "Fddd", "share_of_atoms": 0.714, "formation_energy_eV_per_atom": -1.55, "structure_is_from": "the Materials Project"}, {"formula": "EuTe", "space_group": "Fm-3m", "share_of_atoms": 0.286, "formation_energy_eV_per_atom": -1.973, "structure_is_from": "the Materials Project"}], "energy_above_that_mixture_meV_per_atom": 14}, "notes_on_the_results": {"notes": ["The values with spin–orbit coupling rest on a further run, with no atom moved and the spins started along c. All the others leave it out. The states vary steeply with energy near the Fermi level, so their average can be far from the density at that level itself.", "The states at the Fermi level are averaged over about 0.1 eV. Its bands overlap so little that this average may be what gives it most of them, so they and the Sommerfeld coefficient are only rough.", "Through its 6 Te, Eu shares edges with 2 Eu and 6 Lu, and corners with 6 Lu. Through its 6 Te, Lu1 shares edges with 4 Eu and 6 Lu. Through its 6 Te, Lu2 shares edges with 2 Eu and 6 Lu, and corners with 6 Eu.", "The formation energy is relative to distorted bcc Eu (antiferromagnetic in r²SCAN+rVV10), hcp Lu (ferromagnetic in r²SCAN+rVV10, unlike the real metal; the moments lower that metal by about 25 meV per Lu atom) and trigonal Te.", "The crystal lies 18 meV per atom above another structure of this formula, one built by analogy with a form of BaLu₂Te₄, in space group Pnma. That structure has a formation energy of −1.675 eV per atom and 32.1 Å³ per atom, and is listed with 28 atoms in its primitive cell. On its own mesh of k-points, that structure's gap is 0.2 eV in r²SCAN+rVV10 (a full calculation may find another magnetic order, and a gap that differs by about 1 eV).", "The relaxed crystal is itself among the listed phases, one built by analogy with a form of CaLu₂Te₄.", "The magnetic order is undecided, since the lowest states are too close to rank with confidence.", "It has no gap, as the valence and conduction bands overlap, by at least 0.07 eV. r²SCAN puts europium's filled 4f states too high, which often closes a gap, and then makes its magnetic order unreliable. In that functional the crystal's electrons nearly fill whole bands, so the real one may well be a semiconductor.", "With spin–orbit coupling it has no gap, as the valence and conduction bands, of both spins together, touch. Without it there is none, as they overlap by at least 0.07 eV.", "r²SCAN+rVV10 can choose the wrong magnetic order in a metal."], "on_the_method": {"known_error": "On compounds with a large volume per atom in our tests, it missed measured formation enthalpies by 0.06 eV per atom and volumes by 1.7% on average. Its competing phases and elements may have used any of our builds. Put on one zero, their energies agreed within 0.13 meV per atom in nine of ten, but about one magnetic run in fifty ended in another state."}}, "run_times": {"relaxation_and_ground_state": ["The learned potential PET-OMat, first guess at the structure, which DFT may not use (7 atoms): 13 s on 4 vCPUs (Intel Xeon).", "r²SCAN+rVV10 single point (7 atoms, 36 k-points, spin-polarised): 25 s on 4 vCPUs (Intel Xeon).", "r²SCAN+rVV10 single point, 12 runs (spin-polarised): from 5 s (7 atoms, 128 k-points, light settings) to 65 s (28 atoms, 32 k-points, light settings) on 16 vCPUs, summing to 4.0 min.", "r²SCAN+rVV10 relaxation (7 atoms, 168 k-points, spin-polarised, 5 steps): 30 s on 16 vCPUs (Intel Xeon).", "r²SCAN+rVV10 single point with band energies, 3 runs (7 atoms, 384 k-points, spin-polarised): from 26 s (bands at 11 k-points) to 47 s (bands at 281 k-points) on 16 vCPUs (Intel Xeon), summing to 1.9 min.", "r²SCAN+rVV10 single point with density of states (7 atoms, 80 k-points, 640-point k-mesh for the density of states, spin-polarised): 64 s on 16 vCPUs (Intel Xeon).", "r²SCAN+rVV10+SOC single point with density of states (7 atoms, 80 k-points, 640-point k-mesh for the density of states): 6.2 min on 16 vCPUs (Intel Xeon).", "r²SCAN+rVV10+SOC single point with band energies (7 atoms, 80 k-points, bands at 15 k-points): 33 s on 16 vCPUs (Intel Xeon).", "Together these used 3.9 vCPU-hours."]}}